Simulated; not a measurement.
{"property": "capture of carriers at a defect's level", "host": "rock-salt MgO", "formula": "MgO", "space_group": "Fm-3m", "defect": "Fe on a site of Mg", "symbol": "Fe_Mg", "level": "(0/-1)", "series": ["Capture at the levels of Fe_Mg in rock-salt MgO", "Capture at the (0/-1) level of Fe_Mg in rock-salt MgO, alone and with a neighbouring defect", "Capture at the (0/-1) level of defects on a site of Mg in rock-salt MgO", "Capture at the (0/-1) level of Fe on a cation's site, in several hosts"], "method": "Every value is calculated by DFT, and not measured, in our plane-wave PAW DFT code. Each is under its method's name: the screened hybrid HSE06; DD-r²SCAN, which is r²SCAN with a share of 1/ε∞ = 0.333 of unscreened exact exchange; the middle-range hybrid HISS; or plain r²SCAN, whose gap is too narrow. The cell has 160 sites, on r²SCAN's lattice, with one mean-value k-point and smooth cutoffs centred on 510 eV (HSE06 and HISS) and 540 eV (DD-r²SCAN and r²SCAN). Each charge's start came from a search of many sites, shapes and spins in r²SCAN and HSE06. HSE06 relaxed those starts. To find two states that a downhill path joins, one charge's structure is then given the other charge and relaxed. Each method relaxed both states at those spins, and followed each along the line through the minima, with closed shells kept unpolarised. Lower electronic states were searched for at both minima's structures, and not at the other points. The points take a looser SCF tolerance than the default, which moved a test's energy by under 0.2 meV. Where the carrier leaves its orbital on the defect, the difference of the two curves is extended as a straight line. Levels have Kumagai and Oba's correction (Phys. Rev. B 89, 195205), and count from that method's own band edges. The ions beyond the cell are added, as a second vibration that a point charge displaces, to the relaxation energies, Huang–Rhys factors, light, barriers and cross-sections. Cross-sections follow Alkauskas, Yan and Van de Walle (Phys. Rev. B 90, 075202), on each method's anharmonic curves. All take HSE06's electron–phonon coupling with the bands within 26 meV of the edge, uncorrected for the cell's charge, and a point charge's Sommerfeld factor at HSE06's harmonic mean mass. That analysis is by our own code. There is no spin–orbit coupling, dispersion term, vibrational entropy or narrowing of the gap by vibrations.", "lab_check": {"result": "This kind missed most of the marks that were set before it was compared with measurements. Only its levels passed. The figures are HSE06's, mostly for Si, Ge and GaN, and no gate oxide or silicon nitride was checked.", "levels": "Passed in HSE06 and DD-r²SCAN, and missed in the other two. 55 of 57 were found, and missed by 0.13 eV on average (10% of the gap), and by up to 0.67. DD-r²SCAN's missed by 0.13, HISS's by 0.18 and r²SCAN's by 0.28. Differences within a host missed by 0.14 eV, which is 90% of their mean size, though those over 0.2 eV had the right sign in 93% of pairs. The only three in oxides (Ga₂O₃ and ZnO) were all about 0.4 eV too shallow (34 to 71% of their depth). HSE06's gaps of GaN and AlN are 8% too narrow, and the other hybrids' 5 to 16% too wide. Oxides' gaps may be further off.", "relaxation_energies": "Missed. 20 were too large by 0.17 eV on average (53% of the measured mean), as an offset and not a factor, and the other hybrids' were larger still. In GaN about 0.07 eV of that comes from how the measured ones are defined. Changes within a host were good to 28%, and those over 0.1 eV had the right sign in 96% of pairs. Ten phonon energies were 37% too low, largely as they leave out the ions beyond the cell.", "light": "Missed. All 16 energies were too low, by 0.45 eV on average (17%; DD-r²SCAN's missed by 12% and HISS's by 11%) and by up to 1.3 in ZnO, though changes over 0.2 eV within a host all had the right sign. Ten widths in GaN were within 11% on average, but their order was unreliable.", "cross_sections": "Missed badly. 30 of 44 got a value. The 16 that release under three times their relaxation energy were off by a median factor of 10, and by up to 10⁵. The other 14 were off by a median factor of about 6,000, and by up to 10¹⁰ or more, nearly all too low, as were all 7 at attractive centres.", "barriers": "Missed. The cross-sections' own had a value for only 11, which missed by 0.02 eV on average, or as much as their size. Of the 16 classical barriers on the curves, 8 were under 0.1 eV, and the rest were 0.12 to 2.3 eV. So a high barrier or a small cross-section here doesn't show that the real capture is slow."}, "known_error": "A random sample, of 69 levels of 25 defects, was repeated in HSE06 in a cell about twice as large, at one k-point. In gaps over 2 eV the levels moved by 0.3% of the gap on average, the relaxation energies by 1.5% of their mean and the barriers by 5% of theirs. In narrower gaps those were 1.3%, 7% and 27%, the last mostly in a few cases. Cross-sections typically moved under twofold, but at worst by over 10⁵ (in Ge). By the later, fuller set of those repeats, about one in nine distances between the minima, and one in seven Huang–Rhys factors, moved by 10% or more. Searching 26 crossings in all coordinates changed their barriers by about 20% of their mean, and lowered 5 by over 0.1 eV. In a small cell, VASP's HSE06 repeated 172 sums of the two relaxation energies to 0.3% of their mean in the wider gaps, and to 0.5% in the narrower. In one more it ended in another electronic state, and was 55% higher. A barrier that rests on an extended curve is rough. Searching 47 defects again, with three times the random moves, found a state that was over 0.1 eV lower at 5 of their 154 stable charges (3%), all in oxides.", "definitions": "Q is the mass-weighted distance along the straight line from the higher charge's minimum (x = 0) to the lower's (x = 1). A charge's relaxation energy is its energy at the other's structure above its own minimum. Its phonon energy is from the cell's curvature along Q about that minimum, and its Huang–Rhys factor counts the phonons in its relaxation. A barrier on the curves is the least classical energy at which the two states meet, with the carrier at its band's edge. Tunnelling or a crossing off the line can make a real activation energy far lower, and a repulsive centre's field adds to it. Marcus's is (released − λ)²/4λ, for the mean relaxation energy λ, where the two are within twofold. A capture is inverted if it releases more than the final charge's relaxation energy. Light's energies are vertical ones, between the level and that band's edge. They're given where they lie in the gap and both charges keep the carrier on the defect, and don't show that it glows. A width is at half height, for a Gaussian. It takes one vibration along the line for all those in the cell, and so is narrower than they would give wherever soft and stiff ones both take part. A cross-section is for direct capture by many phonons alone, into one final structure, and is the coefficient over √(3kT/m), with the density-of-states mass. It leaves out capture through excited or hydrogen-like states, other vibrations, Auger capture and light, so a real one can be far larger. The carrier is taken to be in its band, though many oxides trap holes by themselves. A host's atom between the sites, with an empty site beside it, has sometimes just swung aside by about 1 Å, with its bonds whole. A small v is a vacancy.", "notes_with_values_in_HSE06_unless_they_name_another_method": ["Some of these results are doubtful; see the notes after them."], "band_gap_eV": {"HSE06": 6.54, "DD-r²SCAN": 8.62, "HISS": 7.81, "r²SCAN": 5.69}, "level_above_valence_band_eV": {"HSE06": 6.0, "DD-r²SCAN": 7.47, "HISS": 6.68, "r²SCAN": 5.07}, "distance_between_the_minima_u½Å": {"HSE06": 1.19, "DD-r²SCAN": 1.21, "HISS": 1.2, "r²SCAN": 1.19}, "longest_move_of_an_atom_Å": {"HSE06": 0.13, "DD-r²SCAN": 0.13, "HISS": 0.13, "r²SCAN": 0.13}, "part_of_each_relaxation_energy_from_ions_beyond_the_cell_eV": 0.42, "states": [{"charge": 0, "net_spin_μB": 4, "structure_in_HSE06": "One Fe lies on a 6-fold site of Mg, with 6 O at 2.10 to 2.16 Å.", "relaxation_energy_eV": {"HSE06": 1.25, "DD-r²SCAN": 1.32, "HISS": 1.31, "r²SCAN": 1.21}, "phonon_energy_meV": {"HSE06": 71, "DD-r²SCAN": 72, "HISS": 73, "r²SCAN": 70}, "Huang_Rhys_factor": {"HSE06": 16.0, "DD-r²SCAN": 17.0, "HISS": 17.0, "r²SCAN": 16.0}}, {"charge": -1, "net_spin_μB": 3, "structure_in_HSE06": "One Fe lies on a 6-fold site of Mg, with 6 O at 2.23 Å.", "relaxation_is_a_rough_one_from_an_extended_curve_in": "r²SCAN", "relaxation_energy_eV": {"HSE06": 1.23, "DD-r²SCAN": 1.3, "HISS": 1.3, "r²SCAN": 1.12}, "phonon_energy_meV": {"HSE06": 69, "DD-r²SCAN": 71, "HISS": 72, "r²SCAN": 68}, "Huang_Rhys_factor": {"HSE06": 16.0, "DD-r²SCAN": 17.0, "HISS": 17.0, "r²SCAN": 15.0}}], "electron_capture": {"reaction": "Fe_Mg(0) + e⁻ → Fe_Mg(-1)", "centre": "neutral", "energy_released_eV": {"HSE06": 0.54, "DD-r²SCAN": 1.16, "HISS": 1.13, "r²SCAN": 0.62}, "barrier_rests_on_an_extended_curve_in": "r²SCAN", "barrier_on_the_curves_eV": {"DD-r²SCAN": 0.0, "HISS": 0.01, "r²SCAN": 0.06}, "Marcus's_barrier_eV": {"HSE06": 0.1, "DD-r²SCAN": 0.0, "HISS": 0.01, "r²SCAN": 0.06}, "absorbed_light_that_frees_the_carrier_eV": {"HSE06": 1.78, "DD-r²SCAN": 2.47, "HISS": 2.44, "r²SCAN": 1.83}, "doubts_on_the_cross_section": "The coupling along the line is very weak, as it is where symmetry forbids it, so other vibrations, or a band just past the edge, may carry the capture. The coupling is that of one of several orbitals of nearly the same energy, so the carrier's own may differ.", "direct_multiphonon_cross_section_at_300_K_cm²": {"HSE06": 9.3e-21, "DD-r²SCAN": 1.8e-19, "HISS": 1.7e-19, "r²SCAN": 3.5e-20}, "its_range_among_the_hybrids_in_decades": 1.3, "in_HSE06": {"coupling_eV_per_u½Å": 0.0004, "coupling_taken_at": "Fe_Mg(-1)", "Sommerfeld_factor_at_300_K": 1.0, "coefficient_at_300_K_cm³_per_s": 1.8e-13, "cross_section_cm²": {"150 K": 9.8e-21, "450 K": 1.1e-20}, "its_activation_energy_near_300_K_eV": 0.01}}, "hole_capture": {"reaction": "Fe_Mg(-1) + h⁺ → Fe_Mg(0)", "centre": "attractive", "energy_released_eV": {"HSE06": 6.0, "DD-r²SCAN": 7.47, "HISS": 6.68, "r²SCAN": 5.07}, "barrier_rests_on_an_extended_curve_in": "HSE06, DD-r²SCAN, HISS and r²SCAN", "barrier_on_the_curves_eV": {"HSE06": "over 2.5", "DD-r²SCAN": "over 2.5", "HISS": "over 2.5", "r²SCAN": "over 2.5"}, "Marcus's_barrier_eV": {"HSE06": "over 2.5", "DD-r²SCAN": "over 2.5", "HISS": "over 2.5", "r²SCAN": "over 2.5"}, "emitted_light_eV": {"HSE06": 4.76, "DD-r²SCAN": 6.15, "HISS": 5.37, "r²SCAN": 3.86}, "its_width_at_0_K_eV": {"HSE06": 0.72, "DD-r²SCAN": 0.75, "r²SCAN": 0.7}, "doubts_on_the_cross_section": "In HSE06 the capture releases over three times its relaxation energy, where one vibration gives far too little, and other routes usually take over. The coupling along the line is very weak, as it is where symmetry forbids it, so other vibrations, or a band just past the edge, may carry the capture. The coupling is that of one of several orbitals of nearly the same energy, so the carrier's own may differ. An attractive centre often captures much faster through its hydrogen-like states.", "direct_multiphonon_cross_section_at_300_K_cm²": {"HSE06": "under 1e-24", "DD-r²SCAN": "under 1e-24", "HISS": "under 1e-24", "r²SCAN": "under 1e-24"}, "in_HSE06": {"coupling_eV_per_u½Å": 0.0001, "coupling_taken_at": "Fe_Mg(-1)", "Sommerfeld_factor_at_300_K": 15.0}}, "agreement_between_methods": {"the_level_lies": {"in the gap's upper half": "HSE06, DD-r²SCAN, HISS and r²SCAN"}, "the_lower_barrier_on_the_curves_is": {"the electron's": "HSE06, DD-r²SCAN, HISS and r²SCAN"}, "the_electron's_capture_is": {"not inverted": "HSE06, DD-r²SCAN, HISS and r²SCAN"}, "the_hole's_capture_is": {"inverted": "HSE06, DD-r²SCAN, HISS and r²SCAN"}, "range_of_λ_among_the_hybrids_as_percent_of_its_mean": 6}, "atoms_in_HSE06": {"orbital_that_takes_the_carrier": "By Löwdin's projections at x = 0.5 and one k-point, which can make like atoms differ, it has 94% on Fe1 (mostly d), and 0% on the half of the atoms that is furthest from the defect.", "bonds_and_near_distances_that_change_most_Å_from_0_to_-1": ["O2–Fe1 2.098 → 2.226", "O1–Fe1 2.098 → 2.226", "Mg1–O1 2.110 → 1.999", "Mg2–O2 2.110 → 1.999", "O5–Fe1 2.159 → 2.227", "O3–Fe1 2.158 → 2.226"], "columns": "atom | place at x = 0, in Å from the defect's middle | move to x = 1, in Å | moments at x = 0 and 1, in μB | Bader charges likewise", "nearest_atoms": ["Fe1 | 0.00 0.00 0.00 | 0.00 0.00 0.00 | 3.58 2.77 | 1.38 0.74", "O1 | 0.00 0.00 -2.10 | 0.00 0.00 -0.13 | 0.07 0.03 | -1.68 -1.71", "O2 | 0.00 0.00 2.10 | 0.00 0.00 0.13 | 0.07 0.03 | -1.68 -1.71", "O3 | -2.16 0.00 0.00 | -0.07 0.00 0.00 | 0.05 0.03 | -1.68 -1.71", "O4 | 2.16 0.00 0.00 | 0.07 0.00 0.00 | 0.05 0.03 | -1.68 -1.71", "O5 | 0.00 -2.16 0.00 | 0.00 -0.07 0.00 | 0.05 0.03 | -1.68 -1.71", "O6 | 0.00 2.16 0.00 | 0.00 0.07 0.00 | 0.05 0.03 | -1.68 -1.71", "Mg1 | 0.00 0.00 -4.21 | 0.00 0.00 -0.02 | 0.00 0.00 | 1.74 1.74", "Mg2 | 0.00 0.00 4.21 | 0.00 0.00 0.02 | 0.00 0.00 | 1.74 1.74"]}, "curves_in_HSE06": {"columns": "x | Q in u½Å | the cell's energy in eV above its own minimum, of Fe_Mg(0) | of Fe_Mg(-1). Brackets mark a point that the curve leaves out, as one charge's electrons are changing their state there or before it, and a dash one that wasn't obtained.", "points": ["-1.71 | -2.04 | 2.607 | –", "-1.26 | -1.51 | 1.406 | –", "-0.83 | -1.00 | 0.605 | –", "-0.41 | -0.49 | 0.143 | (1.232)", "0.00 | 0.00 | 0.000 | 0.812", "0.25 | 0.30 | 0.053 | 0.458", "0.50 | 0.60 | 0.210 | 0.204", "0.75 | 0.90 | 0.470 | 0.051", "1.00 | 1.19 | 0.827 | 0.000", "1.41 | 1.69 | (1.621) | 0.141", "1.85 | 2.21 | – | 0.602", "2.30 | 2.74 | – | 1.404", "2.76 | 3.29 | – | 2.606"]}, "host_crystal": {"primitive_cell_Å": ["2.1019 -2.1019 0.0000", "-2.1019 0.0000 -2.1019", "2.1019 2.1019 0.0000"], "supercell_matrix": [[1, 4, 5], [-1, -2, 3], [3, -2, -1]], "nearest_image_Å": 12.6, "means_over_directions_in_r²SCAN": {"optical_permittivity": 3.01, "static_permittivity": 9.8, "mean_longitudinal_optical_phonon_meV": 89}, "masses_of_one_band_and_valley_in_HSE06": {"electron": {"density_of_states": 0.36, "harmonic_mean": 0.36}, "hole": {"density_of_states": 2.3, "harmonic_mean": 0.86}}}, "notes_on_the_results": {"notes_with_values_in_HSE06_unless_they_name_another_method": ["In HISS the carrier changes its orbital on the defect between the minima. The curves keep to one orbital, so barriers beyond that change are less sure."]}, "run_times": ["HSE06 relaxation and search for lower electronic states in our DFT code, 3 runs (160 atoms): 51 to 65 s each on one H100.", "HSE06 in our DFT code: both charges' relaxations, the points of both curves, and the searches for lower electronic states (160 atoms): 384 s on one H100.", "HSE06 relaxation of the perfect supercell, and band edges in the primitive cell, in our DFT code (160 atoms): 14 s on one H200.", "HSE06 electron–phonon couplings with the band edges in our DFT code (160 atoms): 109 s on one H100.", "DD-r²SCAN in our DFT code: both charges' relaxations, the points of both curves, and the searches for lower electronic states (160 atoms): 708 s on one H100.", "DD-r²SCAN relaxation of the perfect supercell, and band edges in the primitive cell, in our DFT code (160 atoms): 20 s on one H200.", "HISS in our DFT code: both charges' relaxations, the points of both curves, and the searches for lower electronic states (160 atoms): 441 s on one H100.", "HISS relaxation of the perfect supercell, and band edges in the primitive cell, in our DFT code (160 atoms): 35 s on one H200.", "r²SCAN in our DFT code: both charges' relaxations, the points of both curves, and the searches for lower electronic states (160 atoms): 2,222 s on 32 vCPUs (Intel Xeon 6975P-C).", "r²SCAN relaxation of the perfect supercell, and band edges in the primitive cell, in our DFT code (160 atoms): 13 s on 32 vCPUs (AMD EPYC)."]}